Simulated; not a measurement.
{"formula": "BiSiTe3", "space_group": "P-31m", "property": "point defect", "of": {"defect": "Si vacancy"}, "method": {"name": "HSE06 supercell at one k-point, with the atoms held where r²SCAN+rVV10 left them after a search in PBEsol, and corrected for its size", "program": "VASP 6.6.1, with our DFT code for the band gap and the permittivities, and pydefect 0.10.1 for the correction", "known_error": "This sort of defect wasn't checked systematically, but donors' levels deeper than 0.1 eV were 0.3 eV from measured ones on average, and anion vacancies' 0.5 eV."}, "notes": ["Charges from +2 to −4 were calculated, in a supercell of 50 atoms whose images lie 10.3 Å apart. There, at one mean-value k-point, away from Γ, VASP relaxed 22 defect structures with PBEsol, and then, with r²SCAN+rVV10, the best at each charge that the defect held. A relaxation stops, often at its first step in the second functional, once it is predicted to gain under 4 meV more in the first or 8 meV in the second, and that gain is counted. One that runs out of steps may have up to 50 meV left. The size correction (after Kumagai and Oba) uses a static permittivity of 10 to 34 by axis.", "The remaining notes are on the crystal's structure and ground state.", "The ground state's two gaps alone don't show whether spin–orbit coupling has inverted the bands.", "Without spin–orbit coupling, the gap in r²SCAN+rVV10 of a compound of Pb, Bi or Po can be far wider than the real one, as it is in PbTe and Bi₂Te₃.", "With spin–orbit coupling a gap in r²SCAN+rVV10 is usually too narrow, unless the bands are inverted, so it needn't be nearer the real one than the gap without."], "caution": "Some of these results are doubtful; see the notes after them.", "values": {"host_band_gap_eV": 1.18, "stable_charges": null, "transition_levels": [{"charges": "+2/0", "above_valence_band_eV": null, "below_conduction_band_eV": null}, {"charges": "0/-2", "above_valence_band_eV": null, "below_conduction_band_eV": null}, {"charges": "-2/-3", "above_valence_band_eV": 1.08, "below_conduction_band_eV": 0.1}]}, "structure": {"cell": {"a": 7.294, "c": 7.306}, "sites": [["Bi", "2c", "1/3", "2/3", 0], ["Si", "2e", 0, 0, 0.1584], ["Te", "6k", 0.3265, 0, 0.2725]], "relaxed_in": "r²SCAN+rVV10", "starting_structure": "a calculated one, made by putting other elements into a structure from the Materials Project or the Crystallography Open Database and relaxing it with the learned potential PET-OMat"}, "ground_state": {"method": "r²SCAN+rVV10", "program": "our DFT code", "energy_above_hull_meV_per_atom": 0, "magnetic_order": "none"}, "notes_on_the_results": {"notes": ["VASP then ran HSE06 on six of the defect's structures and on the perfect cell, with the atoms held. Those are the states that were stable in r²SCAN or might become so, and the hybrid hasn't tested any other charge. The valence-band top is the perfect cell's highest level, moved by r²SCAN's step from its k-point to the true top, and the gap of 1.2 eV is HSE06's by our DFT code. These values leave out spin–orbit coupling, which narrows the ground state's gap by 0.71 eV.", "As the Fermi level rises through the gap, the defect's charge seems to go from +2 to 0, then −2, then −3. (+2/0) isn't settled, and came out 0.24 eV above the valence-band top and 0.94 eV below the conduction-band bottom. It takes more than one electron at once, but there the charge +1 lies 0.09 eV higher, so near that a negative U isn't shown. (0/−2) isn't settled: at a charge of −1, its hole might trap itself in so polar a crystal, and no distortion that would trap it was calculated. Whatever that state's energy, the charges 0 and −2 cross 0.28 eV above the valence-band top and 0.90 eV below the conduction-band bottom. The charge of 0 may not be stable at all, since the state at a charge of −1 may lie lower. (−2/−3) lies 1.08 eV above the valence-band top and 0.10 eV below the conduction-band bottom.", "Counting from the valence-band top, the study from r²SCAN+rVV10's energies, in the same gap, has (+2/0) at 0.17 eV; (0/−2) unsettled at 0.22 eV; (−2/−3) at 1.02 eV; (−3/−4) at 1.16 eV.", "At a charge of 0, one Te atom nearby moves 1.5 Å towards the site, and then has 1 Si at 2.57 Å and 1 Te at 2.81 Å. At a charge of −2, one Si atom nearby moves 1.2 Å, to lie between two empty sites, and then has 6 Te at 2.70 to 2.78 Å. At a charge of +2, one Te atom nearby moves 2.2 Å, into the empty site, and then has 1 Si at 2.59 Å and 2 Te at 2.79 to 2.83 Å. At a charge of −3, with one unpaired electron and 54% of the atoms' spin on one Si and two Te, one Si atom nearby moves 1.2 Å, to lie between two empty sites, and then has 6 Te at 2.78 to 2.84 Å.", "That near the valence-band top, and at so high a charge, (+2/0) may not lie in the gap at all, given the error of the correction for the cell's size. That near the conduction-band bottom, and at so high a charge, (−2/−3) may not lie in the gap at all, given the error of the correction for the cell's size.", "At a charge of +2 it has in effect become Te on Si's site beside a vacancy of Te. No barrier to that change was calculated, so a plain vacancy may persist, with other levels. Only the nearest neighbours are listed, so longer bonds may be left out.", "The study in r²SCAN has these doubts, which the hybrid hasn't tested. Two or more of the vacancy's holes can bond the anions around it in many ways, and the search began from few of those. In our tests on cations' vacancies a wider one lowered some states by over 1 eV, and changed the stable charges of 25 of 38, mostly by adding a positive one low in the gap. So at the charges that hold that many holes the energy may be too high, and a stable charge or a level may be missing or wrong."]}, "run_times": {"this_property": ["Our DFT code, r²SCAN single point, 2 runs (10 atoms): 8 s (4×4×4 k-mesh) and 16 s (5×5×5 k-mesh) on 4 vCPUs (Intel Xeon).", "Our DFT code, r²SCAN single point with band energies, 3 runs (10 atoms, 4×4×4 k-mesh): from 8 s (bands at 10 k-points) to 12 s (bands at 34 k-points) on 4 vCPUs, summing to 29 s.", "Our DFT code, HSE06 single point with band energies (10 atoms, 4×4×4 k-mesh, bands at 2 k-points): 2.0 min on 16 vCPUs (Intel Xeon).", "Our DFT code, r²SCAN DFPT Γ-point phonons, permittivity and Born charges with their ground state (10 atoms, 81 k-points, 375-point k-mesh for the density and further k-points of its own for the field's response): 5.4 min on 4 vCPUs (AMD EPYC).", "pydefect, finite-size charge corrections, 29 runs: 2 to 4 s each on 4 vCPUs, summing to 76 s.", "Its runs, timed or not, include those on the perfect crystal, and the semilocal search for the defect's structures."]}}